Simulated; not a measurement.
{"formula": "Ir5Sn7", "space_group": "I4mm", "property": "orbital make-up of the electronic states", "method": {"name": "r²SCAN, with Löwdin's projections of the states", "program": "our DFT code", "known_error": "In our tests on 61 crystals, our DFT code and VASP agreed within 0.05 eV on a centre and 1 point on a share nine times in ten, but another choice of orbitals often changes a share by 10 to 60% of itself, and typically moves a centre by 0.1 eV, or by 0.3 for an early metal's d and 0.7 for a metal's p."}, "notes": ["Our DFT code projects the states on free atoms' orbitals, made orthogonal by Löwdin's method, and our own script averages over energy, so counts and shares are approximate.", "A shell's centre is the mean energy of the middle 80% of its filled states, over all its element's atoms, and its marks are the means around their 10% and 90% points. Its count includes its share of the bonds, so a formally empty shell has one too.", "Energies are from the Fermi level, and states are counted down to −12 eV, or −17 for Sn 5s and Sn 5p. A shell may have gaps between its marks, so its centre is a mean and needn't be a level. Weight in a distant band can pull a mark far out, and the centre too.", "Densities of states are of both spins, and are converged to about 5%, except beside narrow peaks and in dips. Those at the Fermi level are averaged over about 0.1 eV, so beside a steep edge they take in its tail.", "The rest of the states lies in shells that aren't named, such as most elements' outer s, or in no orbital, as between the atoms. Most metals' empty p shells aren't projected on, so their neighbours' counts and shares take in part of that weight.", "These states are calculated without spin–orbit coupling, which would split Ir 5d and Sn 5p."], "values": {"filled_shells": {"Ir 5d": {"electrons_per_atom": 8.2, "centre_eV": -2.9, "lower_mark_eV": -5.4, "upper_mark_eV": -1.1}, "Sn 5s": {"electrons_per_atom": 1.4, "centre_eV": -7.91, "lower_mark_eV": -10.5, "upper_mark_eV": -3.2}, "Sn 5p": {"electrons_per_atom": 2.5, "centre_eV": -3.95, "lower_mark_eV": -8.3, "upper_mark_eV": -1.0}}, "states_at_the_fermi_level_per_eV_per_atom": 0.35, "mean_states_per_eV_per_atom_in_ranges_from_the_fermi_level": {"−1.5 to 0 eV": 0.6, "−0.3 to 0 eV": 0.58, "0 to 0.3 eV": 0.22, "0 to 1.5 eV": 0.28}, "shares_at_the_fermi_level_percent": {"Ir 5d": 43, "Sn 5p": 36, "Sn 5s": 12, "the rest": 9}, "states_at_the_fermi_level_per_eV_per_atom_of_its_element": {"Ir 5d": 0.37, "Sn 5s": 0.073, "Sn 5p": 0.21}}, "structure": {"cell": {"a": 8.577, "c": 6.503}, "sites": [["Ir", "2a", 0, 0, 0], ["Ir", "8d", 0.2448, 0, 0.3243], ["Sn", "2a", 0, 0, 0.5998], ["Sn", "4b", 0, 0.5, 0.085], ["Sn", "8c", 0.2149, 0.2149, 0.9937]], "relaxed_in": "r²SCAN", "starting_structure": "a calculated one from the Materials Project"}, "ground_state": {"method": "r²SCAN", "program": "our DFT code", "energy_above_hull_meV_per_atom": 3, "magnetic_order": "none"}, "notes_on_the_results": {"notes": ["Within 1.5 eV of the Fermi level the density of states, per eV and atom and averaged over about 0.1 eV, is highest (1.18) at the lower end of that range. Within 1.5 eV of the Fermi level it is lowest (0.13) at +0.35 eV."]}, "run_times": {"this_property": ["Our DFT code, r²SCAN single point with density of states (12 atoms, 7×7×7 k-mesh, 13×13×13 k-mesh for the density of states): 80 s on 16 vCPUs (Intel Xeon)."]}}